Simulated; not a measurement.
{"formula": "Tl3Sc3US8", "space_group": "R-3m", "property": "band gap", "method": {"name": "HSE06, without phonons or spin–orbit coupling", "program": "dft", "known_error": "We have no test on such magnets, and in our tests on four magnetic dioxides of actinides HSE06 missed the measured gap by 0.3 eV on average."}, "notes": ["Whether the gap is direct is judged in the zone of the magnetic cell, which is twice as large as the crystal's primitive cell and folds its bands.", "Spin–orbit coupling, which is left out, splits a partly filled f shell, and may change this gap markedly.", "The remaining notes are on the crystal's structure and ground state.", "A partly filled 5f shell has several states in r²SCAN, and a calculation can end in one that is up to 0.1 eV per atom above the lowest, with another gap and another ranking of the magnetic orders.", "The ground state's moments on uranium are the spins alone, without the orbital moments that spin–orbit coupling brings. The real moments on uranium, and their order, may be quite different, or they may vanish.", "r²SCAN puts the filled 5f levels of uranium too high and the empty ones too low, so the real gap may be much wider than r²SCAN's.", "r²SCAN+rVV10 can choose the wrong magnetic order, or give one to a crystal that really has none."], "caution": "The crystal's structure or ground state is in some doubt; see the notes after the results.", "structure": {"cell": {"a": 7.622, "c": 22.328}, "sites": [["Tl", "9d", 0.5, 0, 0.5], ["Sc", "9e", 0.5, 0, 0], ["U", "3a", 0, 0, 0], ["S", "6c", 0, 0, 0.2705], ["S", "18h", 0.1609, 0.8391, 0.6022]], "relaxed_in": "r²SCAN+rVV10", "starting_structure": "a calculated one from the Alexandria database"}, "values": {"band_gap_eV": 1.58, "gap_type": "indirect", "least_direct_gap_eV": 2.1, "band_gap_with_spin_orbit_eV": null}, "ground_state": {"method": "r²SCAN+rVV10", "program": "dft", "energy_above_hull_meV_per_atom": 28, "band_gap_eV": 0.74, "band_gap_with_spin_orbit_eV": 0.63, "magnetic_order": "antiferromagnetic"}, "notes_on_the_results": {"notes": ["HSE06 with spin–orbit coupling isn't set up here for magnets. The change that the coupling makes in r²SCAN+rVV10 would leave a gap of 1.46 eV, but what it does to this partly filled shell there needn't hold in HSE06.", "The remaining notes are on the crystal's structure and ground state.", "A distortion to a lower symmetry strains the crystal by up to 0.3%, which is averaged out in the structure that is given.", "The ground state's band edges weren't searched for again with spin–orbit coupling, so its gap with that may be too wide."]}, "run_times": {"this_property": ["HSE06 single point with band energies, 2 runs (30 atoms, 12 k-points, bands at 6 k-points, spin-polarised): 50 to 74 min each on 32 vCPUs (Intel Xeon).", "PBEsol+U single point, 2 runs (30 atoms, 4 k-points, spin-polarised): 37 s to 12 min each on 4 vCPUs (Intel Xeon).", "PBEsol+U search for the lowest filling of the orbitals (30 atoms, 4 k-points, spin-polarised, light settings): 9.6 min on 4 vCPUs (Intel Xeon).", "Together these used 68 vCPU-hours."]}}